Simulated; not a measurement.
{"title": "H₂O breaking the Ge–Ge dimer bond of (*Ge)₂(*GeCl)GeCl, on Ge(100)-(2×1), with one Cl on each dimer atom", "sort": "cleavage of a dimer bond", "process": "chemical etching, by neutral molecules or atoms in a vacuum, with no ions, light or solvent", "equation": "(*Ge)₂(*GeCl)GeCl + H₂O(g) → (*Ge)₂GeCl(OH) + *GeHCl", "notation": "A star marks an atom that is bound to the rest of the solid, a dot a dangling bond, and (g) one molecule or atom in the gas.", "surface": "Ge(100)-(2×1), with one Cl on each dimer atom.", "molecules": ["H₂O, water"], "series": [{"series": "A molecule breaks one of a surface atom's bonds (the proton's relay: none; the surface: Ge(100)-(2×1), with one Cl on each dimer atom; the site: 1; the bond: to *GeCl (a dimer bond); the atom's end groups: Cl; the atom's bonds to the solid: 3)", "what_changes": "the etchant", "here": "H₂O"}, {"series": "A molecule breaks one of a surface atom's bonds (the etchant: H₂O; the proton's relay: none; the atom's end groups: Cl; the atom's bonds to the solid: 3; the kind of bond: one to the solid)", "what_changes": "the surface and its site, and where an atom has unlike bonds the one that breaks", "here": "Ge(100)-(2×1), with one Cl on each dimer atom; site 1; (*Ge)₂(*GeCl)GeCl; bond to *GeCl (a dimer bond)"}, {"series": "A molecule breaks one of a surface atom's bonds (the etchant: H₂O; the proton's relay: none; the surface: Ge(100)-(2×1), with one Cl on each dimer atom; the site: 1; the atom's end groups at first: Cl; the kind of bond: one to the solid; the earlier steps' gas: Cl₂)", "what_changes": "the number of earlier steps on that atom", "here": "0, (*Ge)₂(*GeCl)GeCl, bond to *GeCl (a dimer bond)"}, {"series": "A molecule breaks one of a surface atom's bonds (the etchant: H₂O; the proton's relay: none; the surface: Ge(100)-(2×1), with one X on each dimer atom; the site: 1; the bond: to *GeX (a dimer bond); the atom's end groups: X; the atom's bonds to the solid: 3)", "what_changes": "the halogen X", "here": "Cl"}], "method": {"slab": "The slab was cut from the bulk crystal, with 7 atomic layers and an H-capped back. The lowest 2 layers and their H are held. For this record DFT relaxed all but the 32 held atoms of the slab's 80 (Ge₅₆H₁₆Cl₈), in a periodic cell of 11.31 by 11.31 Å at 90° (1.28 nm²) that is 27.5 Å high. The cell's sides and the held atoms' places were set beforehand, with our DFT code, another plane-wave PAW code.", "dft": "Plane-wave PAW DFT in VASP 6.6.1, with a cutoff of 500 eV, a 2×2 mesh of k-points shifted from Γ by 0.5 and 0.5 of a step, Gaussian smearing of 0.01 eV and a dipole correction. Each gas is one molecule in a box, at the same cutoff. The PAW datasets are VASP's Cl_h, Ge_GW, Ge_d, H_GW and O_GW_new, whose projectors are applied in real space on slabs. Of an element's two, the one with the d shell as valence is for its atoms in the bonds that the search named, those that leave, those bound to N, O or F before the step, and a gas's. Structures were converged on r²SCAN+rVV10's own forces, to 0.045 eV/Å unless a doubt says otherwise, by our optimiser, in which a learned potential only chooses the next point. A few later relaxations took BFGS steps instead. Each energy is then a single point from a fresh start, with its total moment held at a whole number. Where a closed shell on a slab had orbitals that polarise easily, or a narrow gap, a start with opposed moments was tried too, and a triplet if that won, if the gap was narrow or, in r²SCAN+rVV10, if one atom had filled and empty levels close together. A molecule with a small gap was tried at other total moments. Other methods began from r²SCAN+rVV10's moments, and on a slab kept an open shell's total. The lowest state is given, and that search can miss a lower one. The values in HSE06-D3(BJ), rev-vdW-DF2 and RPBE are such single points on r²SCAN+rVV10's structures, and not those methods' own minima or saddles. RPBE has no dispersion term, so can put a state that dispersion binds, as it does a large adsorbed molecule, far too high. Short launches in RPBE start each run, seed its spins, and print the charges of r²SCAN+rVV10's orbitals, which they then hold still. Their energies and forces, of which VASP can warn, aren't used. HSE06's exact exchange is on VASP's coarser grid (PRECFOCK = Fast), which by an estimate puts about 1% of such cases off by 0.02 to 0.05 eV, or over 10% of a small value.", "search": "Paths were searched with the potential PET-MAD (PET-MAD-S 1.6, learned from r²SCAN without spin), with D3(BJ) added. From 1 choice of reacting atoms it relaxed 112 poses with the bonds half made, tried to climb from 16 of them to saddles, and drove the bonds from 10 other starts, and found 16 paths, repeats included. 2 of the lowest paths were then tried in DFT. The record gives one that runs downhill from the gas if there is one, and otherwise the lowest, preferring those without side reactions. Each saddle has a negative curvature in DFT, and was followed down on both sides. A lower path, or another reaction altogether, may exist. Any barrier between the gas and the path's start wasn't searched for in DFT. Beside those counts, a second search from 38 new starts, with another learned potential, offered DFT one further path. The lowest product was also sought by a second search, from new starts. DFT also relaxed an adsorbed form that an earlier search had met on this surface, for this step or another. That gave the adsorbed complex.", "clusters": "A value “on a cluster” is the slab's in HSE06-D3(BJ), plus the named method's less HSE06-D3(BJ)'s on H14Cl2Ge9O, which is cut from each structure around the reacting atoms, with H on its 12 cut bonds. A gas is its own cluster. Those runs are PySCF's, all-electron and scalar-relativistic (X2C), with density fitting and no counterpoise correction. The functionals are in x2c-TZVPPall with added diffuse functions, and the VV10 and rVV10 terms are evaluated on densities that were converged without them. Whatever the cluster leaves out, such as most of a molecule's binding by dispersion, stays the hybrid's. As a test of the cut, the change from r²SCAN+rVV10 to HSE06-D3(BJ) in the barrier differs by 0.01 eV between cluster and slab, or 1% of that value. In six steps of deposition, ωB97M-V's values on a cluster lay a mean 0.07 eV (6%) from its values on the whole slab in our DFT code, mostly binding more, and 0.19 eV (25%) for one adsorption.", "zero_point_terms": "They are harmonic, from the vibrations of 11 atoms at and around the reacting bonds, with all the others held. DFT's are from central differences of 0.03 Å, which soften the turning of an X–H, so that a free H₂'s or HF's reads up to about 200i cm⁻¹. "}, "known_errors": ["Where 17 saddles from the same search were set against experiments, mostly for small molecules on silicon and metals, r²SCAN+rVV10's energy from the gas was off by 0.38 eV on average (70% of their mean size), and too low in 16. Against seven measured activation energies of eliminations from silanes, halodisilanes and germanes in the gas, r²SCAN+rVV10 with zero-point terms was off by 0.18 eV on average (8%), and missed our mark on the changes between like reactions (0.28 eV off, or about 100% of their mean size). On those molecules ωB97M-V (7%) and CCSD(T) (5%) met our marks. The highest step of one atom's removal didn't predict the measured activation energies of eight whole etches of Si and SiO₂, and missed our mark. Three of those, all by halogens or their atoms, had a stage for which no path to a stable product was found, and the other five were off by 0.8 eV on average (about 80%). These checks, and any counts of repeated searches, are from calculations in our DFT code, another code. The quickest 26 of 28 steps that were searched afresh in both codes had the same sort of outcome, though in one a search found only a part of the path. Their r²SCAN+rVV10 barriers and other energies differed by a mean 0.018 eV (under 2%), and by at most 0.05 eV but for two reaction energies (0.13 and 0.28 eV), whose searches probably found different products. The other 2 weren't compared.", "In a random 44 steps with a whole barrier, a harder search from another seed moved that by a mean 0.04 eV (3%), and lowered no highest saddle by over 0.05 eV, but in two it found only a barrier 0.3 or 0.5 eV (5 or 48%) higher. Of eight with a partial or stray path, it lowered one by 1.05 eV (75% of those barriers' mean). Of 11 with no barrier, it gave a saddle in one. ", "Energies are electronic ones, extrapolated to no smearing, with no zero-point, thermal or entropy terms and no spin–orbit coupling. They hold for this slab and coverage, and the slab's size wasn't varied for this case."], "reacting_bonds": {"mechanism_searched": "The reacting Ge atom gains OH, and the Ge atom from which it parts gains H.", "site_and_mechanism": "directly", "bonds_to_form": ["Ge49–O81", "Ge52–H82"], "bonds_to_break": ["O81–H82", "Ge49–Ge52"]}, "outcome": "One saddle was found on the path.", "values": [{"quantity": "barrier", "definition": "The energy of the saddle less that of the adsorbed complex. The path itself starts 0.18 eV above the latter, and no barrier between those two was calculated.", "eV": {"r²SCAN+rVV10": 1.45, "HSE06-D3(BJ)": 1.55, "rev-vdW-DF2": 1.39, "RPBE": 1.71, "ωB97M-V on a cluster": 1.54}, "agreement": "The slab's 3 methods with dispersion span 0.16 eV, or 11% of r²SCAN+rVV10's value.", "zero_point_term_to_add_eV": {"r²SCAN+rVV10": -0.13}}, {"quantity": "saddle's energy from the gas", "definition": "The energy of the saddle less that of the reactants apart. It's negative where the saddle lies below the gas's level.", "eV": {"r²SCAN+rVV10": 0.86, "HSE06-D3(BJ)": 1.05, "rev-vdW-DF2": 0.85, "RPBE": 1.78, "ωB97M-V on a cluster": 1.01}, "agreement": "The slab's 3 methods with dispersion agree on the sign, and span 0.20 eV, or 23% of r²SCAN+rVV10's value. RPBE, without dispersion, has the same sign as r²SCAN+rVV10.", "zero_point_term_to_add_eV": {"r²SCAN+rVV10": -0.05}}, {"quantity": "reverse barrier", "definition": "The energy of the saddle less that of the path's end.", "eV": {"r²SCAN+rVV10": 0.31, "HSE06-D3(BJ)": 0.35, "rev-vdW-DF2": 0.24, "RPBE": 0.27, "ωB97M-V on a cluster": 0.46}, "agreement": "The slab's 3 methods with dispersion span 0.11 eV, or 35% of r²SCAN+rVV10's value.", "zero_point_term_to_add_eV": {"r²SCAN+rVV10": -0.05}}, {"quantity": "largest rise", "definition": "Each method's own largest rise from one state to a later one, between the reactants and the products, among the states that it calculated. In r²SCAN+rVV10 it's from the adsorbed complex to the saddle.", "eV": {"r²SCAN+rVV10": 1.45, "HSE06-D3(BJ)": 1.55, "rev-vdW-DF2": 1.39, "RPBE": 1.78, "ωB97M-V on a cluster": 1.54}, "agreement": "The slab's 3 methods with dispersion span 0.16 eV, or 11% of r²SCAN+rVV10's value.", "zero_point_term_to_add_eV": {"r²SCAN+rVV10": -0.13}}, {"quantity": "adsorption energy", "definition": "The energy of the adsorbed complex less that of the reactants apart. It's negative where the gas binds, before it reacts. Only places near the reacting sites were searched.", "eV": {"r²SCAN+rVV10": -0.59, "HSE06-D3(BJ)": -0.51, "rev-vdW-DF2": -0.53, "RPBE": 0.07, "ωB97M-V on a cluster": -0.53}, "agreement": "The slab's 3 methods with dispersion agree on the sign, and span 0.08 eV, or 14% of r²SCAN+rVV10's value. RPBE, without dispersion, has the opposite sign to r²SCAN+rVV10.", "zero_point_term_to_add_eV": {"r²SCAN+rVV10": 0.07}}, {"quantity": "reaction energy", "definition": "The energy of the path's end less that of the reactants apart. It's negative where the step releases energy. The product is the minimum in which this path ends, and may not be the lowest.", "eV": {"r²SCAN+rVV10": 0.55, "HSE06-D3(BJ)": 0.69, "rev-vdW-DF2": 0.62, "RPBE": 1.51, "ωB97M-V on a cluster": 0.55}, "agreement": "The slab's 3 methods with dispersion agree on the sign, and span 0.14 eV, or 25% of r²SCAN+rVV10's value. RPBE, without dispersion, has the same sign as r²SCAN+rVV10.", "zero_point_term_to_add_eV": {"r²SCAN+rVV10": 0.0}}, {"quantity": "reaction energy to the lowest product found", "definition": "The same equation's energy, to the lowest product found, which was built from another form of it by exchanging the places of unlike groups on one or two atoms, and relaxed by DFT. No path to that product was calculated. This case's series take this value. Its route or site: directly. In it Ge49 is bonded to O81, Cl73, Ge41 and Ge42; Ge52 is bonded to H82, Cl76, Ge45 and Ge44; O81 is bonded to H83 and Ge49; H82 is bonded to Ge52.", "eV": {"r²SCAN+rVV10": -0.04, "HSE06-D3(BJ)": 0.1, "rev-vdW-DF2": 0.06, "RPBE": 0.74}, "agreement": "The slab's 3 methods with dispersion disagree on the sign, and span 0.14 eV. RPBE, without dispersion, has the opposite sign to r²SCAN+rVV10."}], "rate_constants": {"about": "log₁₀ of rates in s⁻¹ over one saddle at one site, by harmonic transition-state theory. Each takes its method's energies, and r²SCAN+rVV10's quantum vibrations of the atoms that the zero-point terms cover, with those under 50 cm⁻¹ raised to that. The spread is that of the methods with dispersion. It isn't the whole error, since tunnelling, other paths, anharmonic motion and the other atoms' entropy are left out. None is given where a barrier is too low for the theory, or from a molecule that the method binds by under 3kT. They haven't been checked against measurements, and aren't rates of growth or etching.", "tables": [{"of": "From the gas over the saddle. It's for a free site and an ideal gas at 1 Torr, and holds while adsorbed molecules mostly desorb again. None is given where they would mostly fill the site.", "rates": [{"celsius": 25, "log10_per_second": {"r²SCAN+rVV10": -11.4, "HSE06-D3(BJ)": -14.6, "rev-vdW-DF2": -11.3, "RPBE": -27.0, "ωB97M-V on a cluster": -13.9}, "spread_in_decades": 3.3}, {"celsius": 250, "log10_per_second": {"r²SCAN+rVV10": -5.8, "HSE06-D3(BJ)": -7.6, "rev-vdW-DF2": -5.7, "RPBE": -14.7, "ωB97M-V on a cluster": -7.2}, "spread_in_decades": 1.9}, {"celsius": 600, "log10_per_second": {"r²SCAN+rVV10": -2.6, "HSE06-D3(BJ)": -3.7, "rev-vdW-DF2": -2.6, "RPBE": -7.9, "ωB97M-V on a cluster": -3.5}, "spread_in_decades": 1.1}]}, {"of": "From the adsorbed complex over the saddle. The molecule can desorb instead, so this doesn't rank gases by how readily they react.", "rates": [{"celsius": 25, "log10_per_second": {"r²SCAN+rVV10": -10.2, "HSE06-D3(BJ)": -11.9, "rev-vdW-DF2": -9.0, "RPBE": null, "ωB97M-V on a cluster": -11.6}, "spread_in_decades": 2.9}, {"celsius": 250, "log10_per_second": {"r²SCAN+rVV10": -0.7, "HSE06-D3(BJ)": -1.7, "rev-vdW-DF2": 0.0, "RPBE": null, "ωB97M-V on a cluster": -1.5}, "spread_in_decades": 1.7}, {"celsius": 600, "log10_per_second": {"r²SCAN+rVV10": 4.3, "HSE06-D3(BJ)": 3.8, "rev-vdW-DF2": 4.7, "RPBE": null, "ωB97M-V on a cluster": 3.9}, "spread_in_decades": 0.9}]}, {"of": "Backwards from the path's end over the saddle.", "rates": [{"celsius": 25, "log10_per_second": {"r²SCAN+rVV10": 8.0, "HSE06-D3(BJ)": 7.3, "rev-vdW-DF2": 9.3, "RPBE": 8.7, "ωB97M-V on a cluster": 5.4}, "spread_in_decades": 3.9}, {"celsius": 250, "log10_per_second": {"r²SCAN+rVV10": 9.9, "HSE06-D3(BJ)": 9.5, "rev-vdW-DF2": 10.6, "RPBE": 10.2, "ωB97M-V on a cluster": 8.4}, "spread_in_decades": 2.2}, {"celsius": 600, "log10_per_second": {"r²SCAN+rVV10": 10.9, "HSE06-D3(BJ)": 10.6, "rev-vdW-DF2": 11.3, "RPBE": 11.1, "ωB97M-V on a cluster": 10.0}, "spread_in_decades": 1.3}]}]}, "states": {"about": "All of these are r²SCAN+rVV10's, unless a key names another method. An atom's number is its place in the cell, and a bonded neighbour is any atom within about 1.3 times the sum of the covalent radii, which at a saddle can be a mere contact. Energies count from the surface before the step, with any arriving gas far away. An imaginary wavenumber is from DFT's curvature along a direction that the optimiser's model gave, so its size is roughly a lower limit. Stiff vibrations are the harmonic ones above 1300 cm⁻¹, of the atoms around the reacting bonds alone. A slab's gap and edges are those of the whole thin slab at its k-points, surface states and underside included, so they aren't the material's own. Those points omit Γ, so they can overstate even the slab's gap, and serve only to compare states. Where a molecule has no bound empty level, its LUMO is a state of its box. The dipole is the whole cell's, and is positive where its positive end is on top. Bader's charges are left out where their basins were doubtful, and on a slab with covalent bonds between like atoms, where their signs can mislead. Hirshfeld's are on another scale, and are usually several times smaller. ", "in_order": [{"state": "the surface before the step", "is": "a minimum", "lengths_Å": {"Ge49–Ge52": 2.52}, "bonded_neighbours_Å": {"Ge49": "Cl73 2.15, Ge41 2.45, Ge42 2.45, Ge52 2.52", "Ge52": "Cl76 2.15, Ge44 2.45, Ge45 2.45, Ge49 2.52"}, "hirshfeld_charges_e": {"Ge49": 0.12, "Ge52": 0.12}, "gap_eV": {"r²SCAN+rVV10": 1.32, "HSE06-D3(BJ)": 1.69}, "band_edges_from_the_vacuum_eV": {"r²SCAN+rVV10": {"highest_filled": -6.41, "lowest_empty": -5.1}, "HSE06-D3(BJ)": {"highest_filled": -6.68, "lowest_empty": -4.99}}, "dipole_e_Å": -1.15}, {"state": "the arriving gas", "is": "a molecule of H₂O", "lengths_Å": {"O81–H82": 0.96}, "stiff_vibrations_per_cm": [1629, 3778, 3882], "bonded_neighbours_Å": {"O81": "H82 0.96, H83 0.96", "H82": "O81 0.96"}, "hirshfeld_charges_e": {"O81": -0.31, "H82": 0.15}, "homo_lumo_gap_eV": {"r²SCAN+rVV10": 7.19, "HSE06-D3(BJ)": 7.95}}, {"state": "the adsorbed complex", "is": "a minimum off the path, the lowest that was found with the gas whole, which may lie at another site", "energy_eV": -0.59, "lengths_Å": {"O81–H82": 0.97, "O81–Ge42": 2.88, "O81–Ge43": 2.89}, "stiff_vibrations_per_cm": [1637, 3628, 3696], "bonded_neighbours_Å": {"Ge42": "Ge49 2.45, Ge50 2.45, Ge34 2.47, Ge37 2.48", "Ge43": "Ge51 2.45, Ge54 2.45, Ge34 2.47, Ge35 2.48", "O81": "H83 0.97, H82 0.97", "H82": "O81 0.97"}, "hirshfeld_charges_e": {"Ge42": 0.02, "Ge43": 0.02, "O81": -0.26, "H82": 0.11}, "gap_eV": {"r²SCAN+rVV10": 1.34, "HSE06-D3(BJ)": 1.71}, "dipole_e_Å": -1.01}, {"state": "the path's start", "is": "a minimum", "energy_eV": -0.41, "lengths_Å": {"Ge49–O81": 3.03, "Ge52–H82": 3.04, "O81–H82": 0.97, "Ge49–Ge52": 2.54}}, {"state": "the saddle", "is": "a saddle", "energy_eV": 0.86, "lengths_Å": {"Ge49–O81": 1.89, "Ge52–H82": 1.77, "O81–H82": 1.23, "Ge49–Ge52": 3.6}, "angles_deg": {"H82–O81–Ge49": 102, "Ge52–Ge49–O81": 56, "O81–H82–Ge52": 165, "Ge49–Ge52–H82": 38}, "imaginary_wavenumber_per_cm": 725, "stiff_vibrations_per_cm": [3583], "bonded_neighbours_Å": {"Ge49": "O81 1.89, Cl73 2.14, Ge42 2.43, Ge41 2.45", "Ge52": "H82 1.77, Cl76 2.17, Ge44 2.43, Ge45 2.44", "O81": "H83 0.98, H82 1.23, Ge49 1.89", "H82": "O81 1.23, Ge52 1.77"}, "hirshfeld_charges_e": {"Ge49": 0.25, "Ge52": 0.07, "O81": -0.19, "H82": 0.03}, "gap_eV": {"r²SCAN+rVV10": 1.34, "HSE06-D3(BJ)": 1.71}, "dipole_e_Å": -0.96}, {"state": "the path's end", "is": "a minimum", "energy_eV": 0.55, "lengths_Å": {"Ge49–O81": 1.79, "Ge52–H82": 1.52, "O81–H82": 1.97, "Ge49–Ge52": 3.87}, "stiff_vibrations_per_cm": [2149, 3746], "bonded_neighbours_Å": {"Ge49": "O81 1.79, Cl73 2.17, Ge42 2.46, Ge41 2.46", "Ge52": "H82 1.52, Cl76 2.15, Ge45 2.41, Ge44 2.42", "O81": "H83 0.97, Ge49 1.79", "H82": "Ge52 1.52"}, "hirshfeld_charges_e": {"Ge49": 0.27, "Ge52": 0.14, "O81": -0.28, "H82": -0.04}, "gap_eV": {"r²SCAN+rVV10": 1.34, "HSE06-D3(BJ)": 1.71}, "dipole_e_Å": -0.98}]}, "structures": {"about": "Positions in Å of the reacting groups and the atoms that hold them, with the vacuum along +z. The minima and saddles are r²SCAN+rVV10's. The slab is periodic in its plane, so two bonded atoms may be printed a cell apart.", "the path's start": "Ge41 4.31 4.18 14.01; Ge42 7.15 7.00 14.08; Ge44 7.00 1.46 14.01; Ge45 9.83 4.31 14.08; Ge49 6.17 5.12 15.32; Ge52 7.94 3.31 15.29; Cl73 5.33 5.66 17.23; Cl76 8.51 2.55 17.25; O81 8.50 5.65 17.17; H82 8.74 4.92 17.75; H83 8.21 6.37 17.75", "the saddle": "Ge41 4.29 4.13 14.02; Ge42 7.19 7.04 13.91; Ge44 7.06 1.49 14.00; Ge45 9.81 4.23 13.97; Ge49 5.73 5.67 15.28; Ge52 8.23 3.08 15.42; Cl73 4.46 7.03 16.33; Cl76 9.51 1.77 16.58; O81 6.52 5.04 16.87; H82 7.31 4.20 16.44; H83 6.97 5.77 17.34", "the path's end": "Ge41 4.23 4.23 14.04; Ge42 7.21 6.97 14.00; Ge44 7.01 1.49 13.98; Ge45 9.90 4.29 13.92; Ge49 5.66 5.69 15.41; Ge52 8.41 2.97 15.29; Cl73 4.89 7.47 16.38; Cl76 9.62 1.67 16.50; O81 6.01 4.75 16.89; H82 7.65 3.84 16.28; H83 6.05 5.34 17.65"}, "run_times": ["search for the step's paths with the learned potential PET-MAD and D3(BJ) (83 atoms): 1,856 s on 16 vCPUs (AMD EPYC).", "starts for a second search with the learned potential PET-MAD and D3(BJ) (83 atoms): 340 s on 8 vCPUs (AMD EPYC).", "searches for saddles and their ends with a learned potential, and not DFT (83 atoms): 89 s on one shared H100.", "single points on a second search's paths with the learned potential PET-MAD and D3(BJ) (83 atoms): 44 s on 4 vCPUs (AMD EPYC).", "search for the lowest product with the learned potential PET-MAD and D3(BJ) (83 atoms): 289 s on 16 vCPUs (AMD EPYC).", "first guesses at the step's saddles with the learned potential PET-MAD and D3(BJ) (83 atoms): 346 s on 16 vCPUs (AMD EPYC).", "relaxations with a learned potential, and not DFT (83 atoms): 43 s on one shared H100.", "checks of the proposed structures with the learned potential PET-MAD and D3(BJ) (83 atoms): 17 s on 8 vCPUs (Intel Xeon).", "single points of a molecule or a capped cluster in HSE06-D3(BJ), ωB97M-V, r²SCAN+rVV10, in a triple-zeta basis, in PySCF, 4 runs (23 to 26 atoms): 303 to 369 s each on 32 vCPUs (AMD EPYC, Intel Xeon).", "single points of a molecule or a capped cluster in HSE06-D3(BJ), ωB97M-V, r²SCAN+rVV10, in a triple-zeta basis, in PySCF (3 atoms): 12 s on 8 vCPUs (AMD EPYC)."]}